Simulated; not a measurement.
{"formula": "Na2SrMnI6", "space_group": "R3", "property": "relaxed structure and formation energy", "method": {"name": "r²SCAN+U+rVV10 (U = 1.7 eV on Mn)", "program": "our DFT code", "known_error": "On oxides and halides with a U in our tests, it missed measured formation enthalpies by 0.03 eV per atom and volumes by 2% on average. Its competing phases and elements may have used any of our builds. Put on one zero, their energies agreed within 0.13 meV per atom in nine of ten, but about one magnetic run in fifty ended in another state."}, "notes": ["A learned potential took the relaxation's first steps, and DFT finished it. No distortion of lower symmetry was looked for, except any that an order of spins or orbitals brings, so the crystal may be unstable against one.", "The values with spin–orbit coupling rest on a further run, with no atom moved and the spins started along c. All the others leave it out. In our tests on six compounds, our DFT code and VASP differed by 0.01 eV per atom on average in the coupling's effect on the formation energy.", "The hull is built from a list of measured and predicted phases of these elements, in the same method. Most of those were relaxed by a learned potential and then loosely by DFT, which in a few left the potential's cell as it was.", "The energies of the metals with a U, and of O₂, F₂ and Cl₂, each have a shift that is fitted to measured formation enthalpies.", "A label such as Na1 counts that element's sites, in the structure's order.", "The formation energy is relative to bcc Na, fcc Sr (ferromagnetic in r²SCAN+rVV10, unlike the real metal; the moments lower that metal by about 8 meV per Sr atom), Mn's fitted energy and solid I₂.", "Our list of phases has no other structure of this formula, so none was compared.", "Its gap is called direct or indirect in the zone of the magnetic cell, which is twice as large as the crystal's primitive cell and folds its bands.", "In our tests on five chlorides and bromides, the gap in r²SCAN with a U was up to 1.5 eV too narrow.", "With spin–orbit coupling a gap in r²SCAN+U+rVV10 is usually too narrow, so it needn't be nearer the real one than the gap without.", "r²SCAN+U+rVV10 can choose the wrong magnetic order, or give one to a crystal that really has none."], "caution": "Some of these results are doubtful; see the notes after them.", "values": {"formation_energy_eV_per_atom": -1.379, "energy_above_hull_meV_per_atom": 48, "band_gap_eV": 3.8, "gap_is_direct": false, "least_direct_gap_eV": 3.84, "density_g_per_cm3": 4.2, "volume_Å3_per_atom": 37.53, "magnetic_order": "antiferromagnetic", "kind_of_order_is_decided_in_this_method": false, "net_moment_μB_per_formula_unit": 0.0, "formation_energy_with_spin_orbit_eV_per_atom": -1.362, "band_gap_with_spin_orbit_eV": 3.53, "dimensions_of_bonding": 3, "is_polar": true, "nearest_neighbours_Å": {"Mn–I": 2.92, "Na–I": 3.09, "Sr–I": 3.23}, "neighbours": {"Na1": "6 I (3 at 3.09 and 3 at 3.24 Å) [NaI₆ octahedron, angles 81 to 100°]", "Na2": "6 I (3 at 3.15 and 3 at 3.23 Å) [NaI₆ octahedron, angles 78 to 99°]", "Sr": "6 I (3 at 3.23 and 3 at 3.30 Å) [SrI₆ octahedron, angles 86 to 95°]", "Mn": "6 I (3 at 2.92 and 3 at 2.96 Å) [MnI₆ octahedron, angles 87 to 93°]", "I1": "1 Mn at 2.92 Å, 2 Na at 3.15 and 3.24 Å and 1 Sr at 3.30 Å", "I2": "1 Mn at 2.96 Å, 2 Na at 3.09 and 3.23 Å and 1 Sr at 3.23 Å"}, "shortest_distances_of_other_pairs_Å": {"Na–Sr": 3.99}, "lowest_mixture_of_other_formulas": [{"formula": "NaI", "space_group": "Fm-3m", "share_of_atoms": 0.4, "formation_energy_eV_per_atom": -1.472, "structure_is_from": "the Materials Project"}, {"formula": "MnI2", "space_group": "P-3m1", "share_of_atoms": 0.3, "formation_energy_eV_per_atom": -0.848, "structure_is_from": "the Materials Project"}, {"formula": "SrI2", "space_group": "Pnma", "share_of_atoms": 0.3, "formation_energy_eV_per_atom": -1.944, "structure_is_from": "the Materials Project"}], "energy_above_that_mixture_meV_per_atom": 48}, "structure": {"cell": {"a": 7.802, "c": 21.355}, "sites": [["Na", "3a", 0, 0, 0], ["Na", "3a", 0, 0, 0.4944], ["Sr", "3a", 0, 0, 0.1869], ["Mn", "3a", 0, 0, 0.6834], ["I", "9b", 0.0108, 0.3599, 0.4243], ["I", "9b", 0.0323, 0.6642, 0.2655]], "relaxed_in": "r²SCAN+U+rVV10 (U = 1.7 eV on Mn)", "before_relaxation": {"source": "a calculated one from the Alexandria database", "space_group": "R3", "cell": {"a": 7.96, "c": 21.482}, "sites": [["Na", "3a", 0, 0, 0], ["Na", "3a", 0, 0, 0.4947], ["Sr", "3a", 0, 0, 0.1913], ["Mn", "3a", 0, 0, 0.6878], ["I", "9b", 0.0125, 0.3705, 0.4281], ["I", "9b", 0.0427, 0.6725, 0.2703]]}}, "notes_on_the_results": {"notes": ["Through its 6 I, Na1 shares a face with 1 Sr, edges with 3 Mn, and corners with 6 Na (Na–I–Na 125 to 134°) and 3 Sr. Through its 6 I, Na2 shares a face with 1 Mn, edges with 3 Sr, and corners with 6 Na (Na–I–Na 125 to 134°) and 3 Mn. Through its 6 I, Sr shares a face with 1 Na, edges with 3 Na, and corners with 3 Na and 6 Mn. Through its 6 I, Mn shares a face with 1 Na, edges with 3 Na, and corners with 3 Na and 6 Sr.", "The magnetic order is undecided, since the lowest states are too close to rank with confidence. The spins lie 7.8 Å or more apart and hardly couple, so they would be paramagnetic at all but the lowest temperatures.", "The gap depends on the order: in r²SCAN+U+rVV10 and on the same k-points, another state, with a net moment of 5.0 μB per formula unit, has a gap that is 0.06 eV narrower.", "Occupations of the d shells' natural orbitals, out of 1 for each spin, with U = 1.7 eV on Mn: Mn, majority 1.00 × 5 and minority 0.10 × 2, 0.02 × 3.", "Its band edges weren't searched for again with spin–orbit coupling, so its gap with that may be too wide."]}, "run_times": {"relaxation_and_ground_state": ["The learned potential PET-OMat, first guess at the structure, which DFT may not use (10 atoms): 10 s on 4 vCPUs (AMD EPYC).", "Our DFT code, r²SCAN+U+rVV10 single point, 3 runs (10 atoms, spin-polarised): from 18 s (32 k-points, light settings) to 33 s (3×3×3 k-mesh) on 4 vCPUs (Intel Xeon), summing to 75 s.", "Our DFT code, r²SCAN+U+rVV10 single point, 3 runs (20 atoms, 16 k-points, spin-polarised, light settings): 8 to 18 s each on 16 vCPUs (Intel Xeon), summing to 44 s.", "Our DFT code, r²SCAN+U+rVV10 relaxation, 3 runs (spin-polarised): from 18 s (10 atoms, 100 k-points, 2 steps) to 31 s (20 atoms, 50 k-points, 2 steps) on 16 vCPUs (Intel Xeon), summing to 71 s.", "Our DFT code, r²SCAN+U+rVV10 single point with band energies, 4 runs (20 atoms, spin-polarised): from 20 s (16 k-points, bands at 7 k-points) to 2.5 min (50 k-points, bands at 43 k-points) on 16 vCPUs (Intel Xeon), summing to 6.2 min.", "Our DFT code, r²SCAN+U+rVV10+SOC single point with band energies (20 atoms, 16 k-points, bands at 7 k-points): 53 s on 16 vCPUs (Intel Xeon).", "Together these used 2.5 vCPU-hours."]}}